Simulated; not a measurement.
{"formula": "LaCr4Al8", "space_group": "I4/mmm", "property": "phonon-limited electrical resistivity", "method": {"name": "Harmonic phonons and their coupling to each spin's electrons by linear response in PBEsol, without spin–orbit coupling, and then the Boltzmann equation with the spins held in the ground state's order, whose result our own script scales to the converged plasma energies", "program": "dft", "known_error": "It leaves out magnons and disorder of the spins, and in our tests it gave 0.24 to 0.79 times the measured resistivities of seven magnets that are ordered at 300 K, and Fe's current a polarisation of 21%, against 77% measured in a film (arXiv:2412.20531)."}, "notes": ["The mesh of phonons stands for a supercell 13 Å wide.", "The resistivity that is given without an axis is the inverse of the conductivity's mean over directions, any mean free path is a mean too, and each plasma energy a root mean square.", "Magnons and disorder of the spins are left out. They add to the resistivity and mix the two spins' currents, the more so the nearer the ordering temperature is, which isn't calculated here.", "A magnet's phonons are interpolated plainly, with no correction from the mesh for the Fermi surface, which can put λ a fifth or more off.", "These numbers are for spins that are held in order, which can itself make directions differ. If the real crystal orders only below 300 K, or not at all, then at 300 K its current isn't polarised, and any disordered moments may scatter more than the phonons do.", "It's in PBEsol since we don't run r²SCAN's linear response on magnets.", "The remaining notes are on the crystal's structure and ground state.", "r²SCAN puts the magnetic metals Cr, Fe and Co too low in energy beside many of their compounds, so one that has been made can seem unstable, most of all where that element is among its competing phases.", "r²SCAN can give a metal moments that are too large, or that the real one lacks, and can choose the wrong order."], "caution": "Some of these results are doubtful; see the notes after them.", "structure": {"cell": {"a": 9.152, "c": 5.23}, "sites": [["La", "2a", 0, 0, 0], ["Cr", "8f", 0.25, 0.25, 0.25], ["Al", "8i", 0.3519, 0, 0], ["Al", "8j", 0.2709, 0.5, 0]], "relaxed_in": "r²SCAN", "starting_structure": "a calculated one from the Materials Project"}, "values": {"resistivity_300K_microohm_cm": 87, "resistivity_by_axis_300K_microohm_cm": {"a": 65, "c": 260}, "current_weighted_mean_free_path_300K_nm": 4.0, "size_of_the_currents_spin_polarisation_percent": 0, "carriers_by_spin": {"each": {"plasma_energy_eV": 1.4, "states_at_fermi_level_per_eV_per_atom": 0.25, "electron_phonon_coupling_lambda": 0.33, "transport_electron_phonon_coupling": 0.33}}}, "ground_state": {"method": "r²SCAN", "program": "dft", "energy_above_hull_meV_per_atom": 9, "magnetic_order": "antiferromagnetic"}, "notes_on_the_results": {"notes": ["The values aren't for the structure given, but for the one to which it relaxes again in PBEsol, where its volume is 5.8% smaller and its cell's proportions change by 2%. The moments within its atoms' spheres are 37% below the ground state's.", "The two spins conduct alike along every direction, so the current isn't polarised.", "Any mean free path isn't scaled to the converged plasma energies, and its convergence wasn't checked. With an eighth of the points on the mesh for the Fermi surface, the resistivity differs by up to 5%. For any spin that carries much of the current, the full mesh's density of states is within 3% of the converged one. The phonons' own mesh wasn't refined. At q = (0.5, 0, 0), q = (0.5, 0, 0.5), q = (0.5, 0.5, 0) and q = (0.5, 0.5, 0.5) in the reciprocal axes of the cell that is given, where a distortion would double the magnetic cell, the phonons are merely interpolated, so an instability there could be missed."]}, "run_times": {"this_property": ["PBEsol single point (26 atoms, 24 k-points, spin-polarised): 15 s on 4 vCPUs (AMD EPYC).", "PBEsol single point (26 atoms, 250 k-points, spin-polarised): 11 s on 16 vCPUs (AMD EPYC).", "PBEsol relaxation (26 atoms, 80 k-points, spin-polarised, 7 steps): 17 s on 16 vCPUs (AMD EPYC).", "PBEsol DFPT electron–phonon coupling with its ground state and Boltzmann resistivity (26 atoms, 108 k-points, 4-point q-mesh, 2,048-point fine k- and q-mesh, spin-polarised): 56 min on 60 vCPUs (Intel Xeon).", "Together these used 56 vCPU-hours."]}}